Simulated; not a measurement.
{"formula": "NdScO3", "space_group": "Pnma", "property": "refractive index and optical absorption", "method": {"name": "r²SCAN by independent particles, moved to HSE06's gap, without excitons, local fields, phonons or spin–orbit coupling", "program": "our DFT code"}, "notes": ["The 4f electrons of Nd are held in the core, so every transition from or to them is missing, and the real crystal can absorb light below these onsets.", "The onsets share the error of HSE06's gap. In our tests on 19 crystals other than halides to which it gave over 6 eV, HSE06 missed the measured gap, mostly an edge of absorption, by 0.65 eV on average, and was usually too narrow.", "The remaining notes are on the crystal's structure and ground state.", "Nd is calculated as trivalent, with its 4f electrons held in the core, so their moment and levels are left out. Its PAW file is pslibrary's, regenerated with an added f projector that was set by agreement with VASP.", "The gap in r²SCAN is usually too narrow, but the 4f levels that are left out, above all Pr's and Tb's, can really lie inside a wide gap, and make the real one narrower still."], "values": {"refractive_index_at_long_wavelengths": 2.03, "electronic_permittivity": 4.13, "refractive_index_at_589_nm": 2.07, "refractive_index_at_589_nm_by_polarisation": {"along a": 2.08, "along b": 2.04, "along c": 2.09}, "birefringence_at_long_wavelengths": 0.047, "birefringence_at_589_nm": 0.05, "abbe_number": 43, "onset_of_direct_absorption_at_1_per_μm_eV": 6.22, "onset_above_band_gap_eV": 0.07, "onset_of_direct_absorption_at_10_per_μm_eV": 6.54, "direct_absorption_at_589_nm_per_μm": 0, "efficiency_of_an_ideal_solar_cell_0.5_μm_thick_by_direct_absorption_percent": 0.0}, "measured": ["The measured optical gap is 5.52 eV, extrapolated as a direct edge, at an unstated temperature, by spectroscopic ellipsometry, on a film, taken here to be of the form with space group Pnma (Christen et al., Applied Physics Letters, 2006). The calculation holds the 4f electrons of Nd in the core, and so leaves out their levels, which may set a measured gap.", "A measured optical gap includes the effect of vibrations, which usually narrow it, by as much as 1 eV in the widest gaps. The exciton's binding lowers it too, and only some calculations include that. It can lie above a calculated one where the gap is indirect or forbidden, or where it is read from a Tauc plot, which depends on the kind of transition that is assumed.", "Measured on NdScO3 (Pnma): refractive index 2.15 (film, ellipsometry at 400 nm)."], "structure": {"cell": {"a": 5.8, "b": 8.019, "c": 5.578}, "sites": [["Nd", "4c", 0.0565, 0.25, 0.4844], ["Sc", "4a", 0, 0, 0], ["O", "4c", 0.4603, 0.25, 0.6081], ["O", "8d", 0.2001, 0.5571, 0.699]], "relaxed_in": "r²SCAN", "starting_structure": "a measured one from the Crystallography Open Database"}, "ground_state": {"method": "r²SCAN", "program": "our DFT code", "energy_above_hull_meV_per_atom": 0, "magnetic_order_without_4f_moments": "none"}, "notes_on_the_results": {"notes": ["Every transition is moved up by 1.23 eV, which makes the least direct gap 6.15 eV, as in HSE06. That is also its band gap.", "The transition across r²SCAN's least direct gap, at Γ, is weak: its Kane energy 2|p|²/m is 0.28 eV, as a mean over polarisations (0.36 along a, 0.12 along b and 0.38 along c). Several states lie at each end, and the Kane energy is summed over those at one end. The first transition at that point whose mean Kane energy is 1 eV or more lies 0.68 eV higher.", "The polarisations' onsets lie close together: their spread, from where one reaches 1 per μm to where all do, is 0.07 eV.", "Up to 13 eV, the mean ε₂, smoothed, has peaks of 6.7 at 8.1 eV and 7.5 at 9.6 eV."], "on_the_method": {"known_error": "We have no test with 4f electrons held in the core, and in our tests on 54 other crystals with direct gaps over 1.2 eV, it missed the refractive index measured below the gap by 3% on average."}}, "run_times": {"this_property": ["Our DFT code, HSE06 single point with band energies (20 atoms, 24 k-points, bands at 6 k-points): 1.7 min on 16 vCPUs (AMD EPYC).", "Our DFT code, r²SCAN single point with independent-particle optics, 2 runs (20 atoms, 72 k-points): 25 s (1 k-point for the optics, 77 empty bands) and 4.9 min (98 empty bands) on 4 vCPUs (AMD EPYC).", "Together these used 49 vCPU-minutes."]}}